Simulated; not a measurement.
{"material": "RhIn on α-Ga₂O₃(0001)", "family": "contacts to zinc oxide and gallium oxide", "design": {"semiconductor": "alpha-Ga2O3", "face": "(0001)", "contact": "RhIn"}, "name": "RhIn on α-Ga₂O₃(0001)", "semiconductor": "alpha-Ga2O3", "semiconductor_face": "(0001)", "contact": "RhIn", "contact_structure": "relaxed from COD 1539275", "contact_space_group": "Pm-3m", "spin": "none, so any magnetic order is left out", "terminating_element": null, "segregated_element": null, "method": "Periodic cells of alternating semiconductor and contact, each with two interfaces and its own orientation of the contact, which takes the strain. The learned potential PET-MAD chose each cell's endings and arrangement. Our DFT code then relaxed all but the semiconductor's middle in r²SCAN (PAW, 480 eV). A barrier joins r²SCAN's Fermi level to the bulk's HSE06 band edges through the electrostatic potential in that middle, with spin–orbit coupling in the valence edge. It and the interface energy are means of the cell's two interfaces. The interface energy is against the bulk semiconductor and the strained contact, whose strain energy is the learned potential's, at the chemical potentials given, and against the pure element for any added atoms. A relaxation has settled once its forces are under 0.12 eV/Å and the next step promises under 0.03 eV, or once they are under 0.35 eV/Å and two steps have gained under 0.03 eV.", "check_against_measurements": {"summary": "This method failed its comparison with measurements on such contacts. Against published electron barriers of 28 contacts on ZnO and β-Ga₂O₃, it was 0.57 eV off (root mean square), and 0.28 eV too low on average. The difference between two contacts was 0.75 eV off, which is worse than the 0.25 eV of predicting none, as it makes barriers vary with the metal far more than measured ones do. Compounds and interface energies are unchecked. That comparison came before the search was made to favour stoichiometric faces, and a rerun of most of its cases was still worse than predicting none. The calculated gaps of ZnO and β-Ga₂O₃ are only 2.50 and 4.19 eV, against a measured 3.35 (as quoted in Allen's thesis, University of Canterbury, 2008) and 4.88 (as quoted by Mock et al., Physical Review B 96, 245205, 2017), so hole barriers are probably too low. So these values are this method's, and aren't known to be a real contact's.", "properties": {}}, "notes": ["with one cell, the barrier is that of the arrangement found, and another search could give a different one", "every interface is clean and at 0 K; the search lets the outer 3 to 4 Å of each crystal mix, which for a reactive metal can take up most or all of the contact, as that may be only 11 Å thick", "the search is short and can miss the lowest arrangement, and the barriers have no image lowering or band bending", "the k-mesh is shifted to leave out the zone's centre, so states at a band's very edge aren't sampled; a negative barrier means that the Fermi level lies in the band, and its size is rough", "VASP supplied the band edges' small steps from the k-mesh to the true extrema, and the spin–orbit shift"], "caution": "Some of these results are doubtful; see the notes after them.", "electron_barrier_eV": 1.98, "hole_barrier_eV": 2.64, "hse06_band_gap_eV": 4.62, "interface_energy_J_per_m2": 0.63, "values_are": "means over the cells", "cells_without_a_result": 0, "barrier_standard_error_eV": 0.27, "barrier_standard_error_is": "from the 0.27 eV by which such a contact's cells usually scatter", "chemical_potentials_against_the_elements_eV": {"Ga": -2.59, "O": -1.72, "Rh": -0.52, "In": -0.52}, "cells": [{"contact_face": "(111)", "contact_strains_percent": [-4.7, -4.7], "area_angstrom2": 64.5, "formula": "Ga54In31O90Rh24", "electron_barrier_eV": 1.98, "hole_barrier_eV": 2.64, "interface_energy_J_per_m2": 0.63, "k_mesh": [4, 4, 1], "largest_force_eV_per_angstrom": 0.052, "relaxation_settled": true, "thickest_mixed_layer_angstrom": 0.0, "contact_atoms": 55, "contact_atoms_over_3.6_angstrom_from_the_semiconductors": 40, "structure_from_the_learned_potential": {"lattice_angstrom": [[0.0, 8.633, 0.0], [-7.476, -4.317, 0.0], [1.075, 3.642, 36.304]], "species": ["Rh", "Rh", "Rh", "Rh", "In", "In", "In", "In", "Rh", "Rh", "Rh", "Rh", "In", "In", "In", "In", "In", "In", "O", "O", "O", "O", "O", "O", "O", "O", "O", "Ga", "Ga", "Ga", "Ga", "Ga", "Ga", "O", "O", "O", "O", "O", "O", "O", "O", "O", "Ga", "Ga", "Ga", "Ga", "Ga", "Ga", "O", "O", "O", "O", "O", "O", "O", "O", "O", "Ga", "Ga", "Ga", "Ga", "Ga", "Ga", "O", "O", "O", "O", "O", "O", "O", "O", "O", "Ga", "Ga", "Ga", "Ga", "Ga", "Ga", "O", "O", "O", "O", "O", "O", "O", "O", "O", "Ga", "Ga", "Ga", "Ga", "Ga", "Ga", "O", "O", "O", "O", "O", "O", "O", "O", "O", "Ga", "Ga", "Ga", "Ga", "Ga", "Ga", "O", "O", "O", "O", "O", "O", "O", "O", "O", "Ga", "Ga", "Ga", "Ga", "Ga", "Ga", "O", "O", "O", "O", "O", "O", "O", "O", "O", "Ga", "Ga", "Ga", "Ga", "Ga", "Ga", "O", "O", "O", "O", "O", "O", "O", "O", "O", "Ga", "Ga", "Ga", "Ga", "Ga", "Ga", "O", "O", "O", "O", "O", "O", "O", "O", "O", "In", "In", "In", "In", "In", "Rh", "Rh", "Rh", "Rh", "In", "In", "In", "In", "Rh", "Rh", "Rh", "Rh", "In", "In", "In", "In", "Rh", "Rh", "Rh", "Rh", "In", "In", "In", "In", "Rh", "Rh", "Rh", "Rh", "In", "In", "In", "In"], "cartesian_positions_angstrom": [[-3.562, 0.034, -16.653], [-3.504, 4.324, -16.548], [-7.276, -2.208, -16.528], [-7.271, 2.206, -16.515], [-6.174, -0.027, -15.572], [-2.327, 6.65, -15.458], [-2.258, 2.054, -15.414], [-5.709, 4.359, -15.06], [-4.755, 1.93, -14.663], [-0.732, 0.012, -14.624], [-1.269, 4.384, -14.634], [-4.776, -1.903, -14.557], [-7.202, 1.953, -13.493], [-7.463, -1.48, -12.911], [-3.332, 2.928, -12.684], [-3.091, 5.82, -12.654], [-4.762, 0.018, -12.418], [-0.196, -0.01, -12.022], [-1.596, 2.689, -11.444], [-6.551, 2.675, -11.363], [-4.282, 4.324, -11.395], [-6.72, -0.104, -11.359], [-6.676, -2.686, -11.227], [-4.135, 1.598, -11.185], [-4.068, -1.559, -11.201], [-1.624, 5.964, -11.245], [-1.994, -0.07, -11.15], [-0.022, 5.664, -10.359], [-5.008, 5.714, -10.294], [-2.48, 1.447, -10.218], [-5.03, 2.849, -9.987], [-7.446, -1.45, -9.872], [-2.484, 7.185, -9.896], [-5.768, 4.378, -9.066], [-5.97, 1.423, -9.017], [-0.764, 4.384, -9.028], [-3.292, 2.768, -8.998], [-5.755, -1.578, -8.951], [-0.944, 1.462, -8.966], [-3.475, 5.756, -8.962], [-0.76, 7.058, -8.959], [-3.248, 0.105, -8.884], [-2.505, 4.301, -8.18], [-4.996, 0.006, -8.152], [-7.472, 4.304, -8.144], [-0.001, 5.771, -7.557], [-4.962, -2.858, -7.514], [-2.516, 1.418, -7.49], [-6.507, 0.004, -6.747], [-1.735, 5.612, -6.746], [-6.708, -3.015, -6.742], [-1.743, 2.999, -6.741], [-6.717, 3.01, -6.732], [-4.012, 4.314, -6.736], [-4.249, 1.316, -6.707], [-1.5, -0.001, -6.71], [-4.23, -1.303, -6.7], [0.0, 2.878, -5.912], [-2.487, -1.45, -5.901], [-4.991, 2.886, -5.896], [-4.984, 0.002, -5.298], [-7.478, -4.317, -5.299], [-2.49, 4.313, -5.314], [-3.244, -0.128, -4.482], [-0.756, 1.571, -4.492], [-3.47, 2.878, -4.488], [-5.742, 4.19, -4.486], [-3.247, 5.88, -4.49], [-5.966, -1.441, -4.492], [-0.755, 4.188, -4.493], [-5.745, 1.569, -4.482], [-0.979, 7.188, -4.49], [-2.492, 1.439, -3.657], [-4.984, -2.878, -3.657], [0.0, 5.755, -3.657], [0.0, 2.878, -3.064], [-2.492, -1.439, -3.064], [-4.984, 2.878, -3.064], [-6.72, 0.128, -2.24], [-1.736, 2.75, -2.24], [-6.498, -2.878, -2.24], [-1.736, 0.128, -2.24], [-4.228, -1.567, -2.24], [-1.513, 5.755, -2.24], [-4.228, 4.445, -2.24], [-6.72, 2.75, -2.24], [-4.005, 1.439, -2.24], [-4.984, 0.0, -1.417], [-7.476, -4.316, -1.417], [-2.492, 4.316, -1.417], [-2.492, 1.439, -0.823], [-4.984, 5.755, -0.823], [-7.476, 1.439, -0.823], [-0.757, 1.311, 0.0], [-5.741, -1.311, 0.0], [-0.979, 4.316, 0.0], [-3.249, 5.627, 0.0], [-0.757, 7.322, 0.0], [-3.471, 0.0, 0.0], [-5.741, 1.311, 0.0], [-3.249, 3.006, 0.0], [-5.963, 4.316, 0.0], [0.0, 2.878, 0.823], [-2.492, -1.439, 0.823], [-4.984, 2.878, 0.823], [-4.984, 0.0, 1.417], [-7.476, -4.316, 1.417], [-2.492, 4.316, 1.417], [-4.228, 1.567, 2.24], [-6.72, -0.128, 2.24], [-4.005, -1.439, 2.24], [-6.72, -2.75, 2.24], [-1.736, -0.128, 2.24], [-6.498, 2.878, 2.24], [-1.736, 5.884, 2.24], [-4.228, 4.188, 2.24], [-1.513, 2.878, 2.24], [-2.492, 1.439, 3.064], [-4.984, -2.878, 3.064], [0.0, 5.755, 3.064], [0.0, 2.878, 3.657], [-2.492, -1.439, 3.657], [-4.984, 2.878, 3.657], [-5.741, -1.573, 4.478], [-3.252, 0.132, 4.476], [-5.957, 1.429, 4.485], [-0.753, 7.066, 4.496], [-5.743, 4.44, 4.482], [-0.99, 1.45, 4.468], [-3.253, 2.757, 4.483], [-0.753, 4.457, 4.486], [-3.472, 5.746, 4.478], [-4.98, -0.01, 5.293], [-7.478, -4.297, 5.297], [-2.491, 4.317, 5.27], [-2.51, 1.49, 5.897], [-5.02, -2.913, 5.92], [0.035, 5.738, 5.914], [-1.514, 0.034, 6.674], [-4.209, -1.359, 6.694], [-6.73, -3.012, 6.733], [-1.717, 3.022, 6.738], [-1.766, 5.66, 6.726], [-6.544, -0.043, 6.756], [-4.211, 1.31, 6.76], [-6.697, 2.957, 6.765], [-4.045, 4.306, 6.782], [-2.45, -1.37, 7.449], [-0.039, 2.844, 7.807], [-4.992, 2.841, 7.82], [-2.529, 4.389, 8.015], [-5.035, -0.094, 8.056], [-7.455, 4.252, 8.084], [-3.331, -0.363, 8.89], [-1.038, 7.182, 8.935], [-0.632, 1.426, 8.996], [-5.99, -1.354, 9.023], [-3.405, 3.016, 9.026], [-5.482, 1.408, 9.063], [-5.92, 4.001, 9.106], [-0.962, 4.166, 9.096], [-3.306, 5.56, 9.448], [-2.528, 1.336, 9.721], [-7.268, 1.418, 9.982], [-5.408, -2.95, 10.169], [-2.505, -1.422, 10.575], [-2.435, 3.986, 10.838], [-4.836, -0.837, 12.052], [-1.387, 1.581, 12.126], [-4.921, 3.757, 12.174], [-1.124, 5.808, 12.306], [-7.444, 3.751, 12.711], [-7.33, -0.71, 12.767], [-3.842, 1.456, 12.818], [-3.679, 5.798, 13.106], [-2.431, 3.63, 14.004], [-2.431, -0.647, 14.007], [-6.244, -2.827, 14.01], [-6.224, 1.51, 14.007], [-4.96, -0.647, 14.89], [-1.225, 1.492, 14.936], [-4.965, 3.637, 14.916], [-1.208, 5.81, 15.01], [-7.444, 3.662, 15.951], [-3.733, 5.81, 15.944], [-7.434, -0.674, 15.938], [-3.715, 1.495, 15.937], [-6.213, -2.825, 16.894], [-2.466, -0.66, 16.879], [-6.203, 1.498, 16.888], [-2.459, 3.647, 16.866], [-1.222, 5.815, 17.849], [-4.948, 3.652, 17.831], [-1.228, 1.488, 17.862], [-4.956, -0.662, 17.806], [-7.44, 3.649, 18.849], [-3.729, 5.856, 18.85], [-7.432, -0.671, 18.827], [-3.724, 1.46, 18.877]]}, "structure_relaxed_in_r2scan": {"lattice_angstrom": [[0.0, 8.633, 0.0], [-7.476, -4.317, 0.0], [0.897, 3.687, 36.396]], "species": ["Rh", "Rh", "Rh", "Rh", "In", "In", "In", "In", "Rh", "Rh", "Rh", "Rh", "In", "In", "In", "In", "In", "In", "O", "O", "O", "O", "O", "O", "O", "O", "O", "Ga", "Ga", "Ga", "Ga", "Ga", "Ga", "O", "O", "O", "O", "O", "O", "O", "O", "O", "Ga", "Ga", "Ga", "Ga", "Ga", "Ga", "O", "O", "O", "O", "O", "O", "O", "O", "O", "Ga", "Ga", "Ga", "Ga", "Ga", "Ga", "O", "O", "O", "O", "O", "O", "O", "O", "O", "Ga", "Ga", "Ga", "Ga", "Ga", "Ga", "O", "O", "O", "O", "O", "O", "O", "O", "O", "Ga", "Ga", "Ga", "Ga", "Ga", "Ga", "O", "O", "O", "O", "O", "O", "O", "O", "O", "Ga", "Ga", "Ga", "Ga", "Ga", "Ga", "O", "O", "O", "O", "O", "O", "O", "O", "O", "Ga", "Ga", "Ga", "Ga", "Ga", "Ga", "O", "O", "O", "O", "O", "O", "O", "O", "O", "Ga", "Ga", "Ga", "Ga", "Ga", "Ga", "O", "O", "O", "O", "O", "O", "O", "O", "O", "Ga", "Ga", "Ga", "Ga", "Ga", "Ga", "O", "O", "O", "O", "O", "O", "O", "O", "O", "In", "In", "In", "In", "In", "Rh", "Rh", "Rh", "Rh", "In", "In", "In", "In", "Rh", "Rh", "Rh", "Rh", "In", "In", "In", "In", "Rh", "Rh", "Rh", "Rh", "In", "In", "In", "In", "Rh", "Rh", "Rh", "Rh", "In", "In", "In", "In"], "cartesian_positions_angstrom": [[-3.364, 0.023, -16.726], [-3.288, 4.32, -16.699], [-7.095, -2.208, -16.707], [-7.079, 2.16, -16.652], [-5.976, -0.1, -15.607], [-2.129, 6.667, -15.494], [-2.08, 2.102, -15.487], [-5.583, 4.336, -15.36], [-4.6, 1.934, -14.843], [-0.577, 0.077, -14.76], [-1.03, 4.423, -14.804], [-4.564, -1.99, -14.624], [-6.99, 2.058, -13.648], [-7.618, -1.336, -12.819], [-3.569, 2.855, -12.7], [-3.006, 5.765, -12.633], [-4.766, -0.066, -12.418], [-0.237, -0.0, -12.117], [-1.781, 2.702, -11.543], [-6.576, 2.69, -11.378], [-4.318, 4.308, -11.386], [-6.732, -0.129, -11.272], [-6.759, -2.671, -11.227], [-4.208, 1.532, -11.148], [-4.068, -1.612, -11.205], [-1.666, 5.917, -11.145], [-1.987, -0.084, -11.132], [-0.022, 5.688, -10.358], [-5.054, 5.699, -10.317], [-2.506, 1.446, -10.246], [-5.057, 2.842, -9.97], [-7.412, -1.439, -9.795], [-2.5, 7.178, -9.878], [-5.795, 4.382, -9.067], [-5.99, 1.431, -8.986], [-0.774, 4.383, -9.0], [-3.308, 2.761, -8.999], [-5.738, -1.58, -8.934], [-0.968, 1.48, -8.971], [-3.502, 5.747, -8.941], [-0.772, 7.061, -8.94], [-3.258, 0.102, -8.881], [-2.519, 4.298, -8.187], [-4.997, 0.016, -8.135], [-7.491, 4.309, -8.147], [-0.014, 5.772, -7.55], [-4.959, -2.859, -7.513], [-2.522, 1.423, -7.502], [-6.511, 0.005, -6.736], [-1.746, 5.616, -6.733], [-6.714, -3.01, -6.746], [-1.753, 2.997, -6.732], [-6.725, 3.011, -6.718], [-4.019, 4.309, -6.729], [-4.251, 1.318, -6.703], [-1.506, 0.006, -6.708], [-4.238, -1.303, -6.683], [-0.007, 2.878, -5.91], [-2.49, -1.445, -5.899], [-4.996, 2.885, -5.894], [-4.986, 0.001, -5.293], [-7.479, -4.317, -5.304], [-2.493, 4.315, -5.318], [-3.247, -0.127, -4.475], [-0.757, 1.57, -4.488], [-3.472, 2.881, -4.479], [-5.745, 4.19, -4.48], [-3.249, 5.88, -4.482], [-5.969, -1.44, -4.482], [-0.759, 4.187, -4.486], [-5.746, 1.569, -4.476], [-0.98, 7.192, -4.482], [-2.492, 1.439, -3.657], [-4.984, -2.878, -3.657], [0.0, 5.755, -3.657], [0.0, 2.878, -3.064], [-2.492, -1.439, -3.064], [-4.984, 2.878, -3.064], [-6.72, 0.128, -2.24], [-1.736, 2.75, -2.24], [-6.498, -2.878, -2.24], [-1.736, 0.128, -2.24], [-4.228, -1.567, -2.24], [-1.513, 5.755, -2.24], [-4.228, 4.445, -2.24], [-6.72, 2.75, -2.24], [-4.005, 1.439, -2.24], [-4.984, 0.0, -1.417], [-7.476, -4.316, -1.417], [-2.492, 4.316, -1.417], [-2.492, 1.439, -0.823], [-4.984, 5.755, -0.823], [-7.476, 1.439, -0.823], [-0.757, 1.311, 0.0], [-5.741, -1.311, 0.0], [-0.979, 4.316, 0.0], [-3.249, 5.627, 0.0], [-0.757, 7.322, 0.0], [-3.471, 0.0, 0.0], [-5.741, 1.311, 0.0], [-3.249, 3.006, 0.0], [-5.963, 4.316, 0.0], [0.0, 2.878, 0.823], [-2.492, -1.439, 0.823], [-4.984, 2.878, 0.823], [-4.984, 0.0, 1.417], [-7.476, -4.316, 1.417], [-2.492, 4.316, 1.417], [-4.228, 1.567, 2.24], [-6.72, -0.128, 2.24], [-4.005, -1.439, 2.24], [-6.72, -2.75, 2.24], [-1.736, -0.128, 2.24], [-6.498, 2.878, 2.24], [-1.736, 5.884, 2.24], [-4.228, 4.188, 2.24], [-1.513, 2.878, 2.24], [-2.492, 1.439, 3.064], [-4.984, -2.878, 3.064], [0.0, 5.755, 3.064], [0.0, 2.878, 3.657], [-2.492, -1.439, 3.657], [-4.984, 2.878, 3.657], [-5.741, -1.571, 4.473], [-3.254, 0.13, 4.472], [-5.959, 1.43, 4.48], [-0.755, 7.066, 4.49], [-5.742, 4.439, 4.477], [-0.991, 1.448, 4.462], [-3.253, 2.757, 4.478], [-0.756, 4.456, 4.48], [-3.472, 5.744, 4.475], [-4.981, -0.007, 5.289], [-7.479, -4.298, 5.288], [-2.492, 4.316, 5.267], [-2.511, 1.486, 5.894], [-5.019, -2.914, 5.916], [0.031, 5.736, 5.909], [-1.517, 0.028, 6.664], [-4.208, -1.362, 6.69], [-6.736, -3.014, 6.712], [-1.717, 3.02, 6.725], [-1.768, 5.658, 6.722], [-6.546, -0.043, 6.744], [-4.215, 1.308, 6.747], [-6.701, 2.954, 6.753], [-4.046, 4.305, 6.776], [-2.452, -1.37, 7.449], [-0.036, 2.84, 7.788], [-4.993, 2.839, 7.817], [-2.53, 4.373, 8.005], [-5.033, -0.095, 8.049], [-7.458, 4.252, 8.066], [-3.33, -0.35, 8.887], [-1.042, 7.183, 8.931], [-0.642, 1.426, 8.965], [-5.989, -1.373, 8.989], [-3.402, 3.001, 9.012], [-5.503, 1.405, 9.04], [-5.917, 4.017, 9.07], [-0.964, 4.161, 9.088], [-3.308, 5.556, 9.449], [-2.515, 1.337, 9.743], [-7.277, 1.418, 9.979], [-5.407, -2.952, 10.161], [-2.504, -1.432, 10.566], [-2.422, 3.997, 10.847], [-4.811, -0.82, 12.056], [-1.346, 1.568, 12.129], [-4.884, 3.759, 12.166], [-1.127, 5.82, 12.321], [-7.406, 3.737, 12.718], [-7.315, -0.683, 12.757], [-3.794, 1.47, 12.865], [-3.667, 5.812, 13.115], [-2.396, 3.644, 13.96], [-2.399, -0.637, 13.998], [-6.234, -2.803, 13.961], [-6.194, 1.519, 13.991], [-4.933, -0.64, 14.888], [-1.2, 1.511, 14.931], [-4.934, 3.665, 14.904], [-1.182, 5.821, 15.007], [-7.417, 3.682, 15.91], [-3.7, 5.831, 15.935], [-7.407, -0.658, 15.906], [-3.688, 1.511, 15.898], [-6.182, -2.804, 16.869], [-2.443, -0.634, 16.867], [-6.171, 1.516, 16.865], [-2.436, 3.664, 16.854], [-1.194, 5.828, 17.823], [-4.919, 3.672, 17.816], [-1.199, 1.521, 17.831], [-4.936, -0.636, 17.826], [-7.411, 3.679, 18.798], [-3.699, 5.868, 18.813], [-7.423, -0.655, 18.823], [-3.688, 1.505, 18.86]]}}], "notes_on_the_results": {"known_limit": "This design's search didn't favour stoichiometric faces.", "notes": ["in cell 1 the two interfaces together hold much more O than the semiconductor's formula gives, as the search could add and remove atoms; a real contact with less O to draw on could have another barrier", "the chemical potentials given are in the middle of the range that the two crystals allow; the search could add or remove atoms at those, as if from a reservoir, and the interface energy includes what that gained; had the two crystals been their only source, with pure elements left over, the same cells would give about 3.0 J/m², or less if those elements reacted in turn"]}, "run_times": ["structure search with the learned potential PET-MAD (199 atoms): 1,128 s on 16 vCPUs (AMD EPYC).", "r²SCAN relaxation in our DFT code (199 atoms): 350 s on 16 vCPUs (AMD EPYC).", "r²SCAN single point in our DFT code (199 atoms): 1,489 s on 16 vCPUs (AMD EPYC)."]}